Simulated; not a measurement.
{"film": "amorphous In–Ga oxide (In:Ga = 1:2)", "defect": "one added H", "method": "Plane-wave PAW DFT in VASP 6.6.1, with the potentials In_d, Ga_d_GW, Zn, O and H, at 450 eV, in a periodic amorphous cell of about 72 metal atoms, made self-consistent at the one k-point (¼, ¼, ¼). Each run begins with a rough one in PBEsol, which in a charged cell gives a BRMIX warning, as it starts from neutral atoms. Every run is a single point at a structure that r²SCAN relaxed in our DFT code, in a cell that a learned potential had quenched. A defect's structure is a minimum from a search about one site. It needn't be the lowest there, nor its charge the stable one. The cell has one defect for about 100 O, and a uniform background cancels any charge. Its O are matched to the perfect film's by the least movement, which also names any vacant site, and a distance from the defect is from the nearest of that site and its H. r²SCAN and LAK are meta-GGAs, and HSE06 is a screened hybrid. A shift is a core electron's binding energy, as XPS sees it, less its element's mean in the perfect cell. An initial-state shift has no hole, and is that of the depth of r²SCAN's 1s level, for the metals too. A shift with the hole comes from the cost in total energy of taking an electron from one atom's O 1s, In 3d, Ga 2p or Zn 2p shell and out of the cell, while the valence electrons relax, without spin, and the atoms and the other core electrons are held. That cost less the 1s level's depth is set against its mean over eight O, or two atoms of that metal, drawn at random from the perfect cell, and the difference is added to the initial-state shift. A defect's cell is aligned with the perfect one on the levels of the half of the atoms that lie furthest from the defect. The atoms described are any hydroxyl's O, the nearest metal to any H on metal and, where electrons are trapped, the nearby metal or pair of metals whose spheres gain most s electrons in r²SCAN. Beside an H, those must also match the metals that hold the electrons in our DFT code. If that leaves no O or no metal, the most changed one is added, which is that within 4 Å whose 1s level the defect moves most, up or down. In, Ga and Zn count as bonded to O within 2.65, 2.35 and 2.5 Å, and to H within 2.45, 2.2 and 2.25, and H to O within 1.3.", "film's_making": "The film is modelled by 8 cubic, periodic and stoichiometric cells of 180 atoms, with no surface and no hydrogen of their own. A learned potential cooled each from a melt, at 10 K/ps from 1,900 to 700 K, at no pressure. r²SCAN relaxed the cells to zero pressure, though a cube keeps a shear stress of about 1 GPa, and aged them: it put a vacancy (neutral, and +2) or a proton at each O, or a hydride beside each metal atom, relaxed, undid that and relaxed again, and kept any form that was over 0.04 eV lower with no O–O or metal–metal bond. A wider search can still find lower ones. A sputtered or ALD film isn't made so, and its structure may differ.", "known_errors": "An initial-state shift can have the wrong sign beside a defect: in our first 450 or so defects, r²SCAN's hole added 0.4 to 1.0 eV at a hydroxyl, and took 0.3 to 1.0 eV from a metal with trapped electrons, 0.2 ± 0.1 from a hydride's metal and 0.1 ± 0.2 from an O beside a vacancy. Beside a charged defect that was alone, with no free carriers, the shifts would be roughly 0.2 eV higher for each positive charge and lower for each negative one, which can be 100% of them, and that isn't added. The few drawn atoms leave the zero of the shifts with a hole unsure by about 0.04 eV, or 8% of a shift of 0.5 eV. In five defects' cells, a cutoff of 600 eV or four k-points moved r²SCAN's shifts by at most 0.01 eV, or 2% of their mean size. Between gases, such shifts were within about 5% of those of PySCF with all electrons, though each metal had only two or three gases. No larger cell was tried, and no second code has repeated a film.", "lab_check": "Against hydroxyls' measured O 1s shifts in eight crystalline hydroxides and oxyhydroxides, r²SCAN's were 14% (0.16 eV) off on average, mostly too small, which passes our bar of 25%. LAK's and HSE06's were 12% off. In amorphous InGaZnO₄, ZnGa₂O₄ and ZnAl₂O₄, seven separations of O 1s from a metal's line, less the same in that metal's own oxide, were 92% (0.23 eV) off in r²SCAN, which misses that bar, though the sources themselves scatter by 0.1 to 0.3 eV. The shifts of metal–metal bonds in GaSe and InSe had the right sign and were 33% too small, but are too few for a test. No shift at a vacancy or a hydride was checked.", "series": "XPS shifts: added H atoms in amorphous In–Ga oxide (In:Ga = 1:2)", "cell": {"name": "cell 7, site 105", "atoms_with_no_defect": "In24 Ga48 O108", "side_Å": 13.11, "film's_density_g/cm³": 5.82}, "charge": "−1", "hydrogen_is": "a hydroxyl", "atoms_within_4_Å_of_the_defect_or_described_below,_by_their_numbers_in_this_cell,_xyz_in_Å": "H 180: 0.00 0.00 0.00; O 74: -0.80 0.14 -0.56; O 152: 0.86 -0.19 1.50; Ga 46: -1.00 -1.07 -1.95; In 8: -2.30 1.36 0.61; Ga 67: -0.41 -1.04 2.58; O 97: -1.98 -0.18 2.16; Ga 49: 1.45 1.40 2.39; O 106: 1.39 2.59 1.07; O 84: 0.31 -2.23 -2.18; O 155: 2.27 1.28 -1.77; Ga 68: 2.73 -0.93 1.28; O 136: 2.87 -1.85 -0.47; O 148: 3.40 0.64 0.53; O 157: -0.88 0.06 -3.43; Ga 31: 2.72 2.34 -0.24; Ga 29: 1.64 -2.96 -1.31; O 123: -1.70 3.44 0.27; O 88: -2.59 -1.97 -2.14; O 105: 2.10 -2.46 2.19; O 86: -0.61 -2.91 2.54; Ga 45: -3.98 1.08 -1.34", "about_this_form": ["Its H is bonded as at charge +1, and metals nearby trap the two further electrons. Except in Ga-rich films with no In, such forms nearly always lie over their site's form at +1 in HSE06, even with the Fermi level at the conduction edge.", "The film doesn't go back once this defect is undone, so its changes include a lasting rearrangement."], "atoms": [{"line": "O 1s of atom 74", "is": "a hydroxyl's O", "neighbours_(and_how_many_O_each_metal_has)": "Ga at 1.86 Å (4 O), In at 2.26 Å (5 O); H at 0.986 Å", "from_the_defect_Å": 0.99, "in_the_perfect_film": "Ga at 1.91 Å (4 O), Ga at 1.92 Å (4 O), In at 2.11 Å (6 O)", "moved_from_there_Å": 1.44, "initial-state_shift_in_r²SCAN_eV": 0.26, "of_which_the_change_from_the_perfect_film_eV": -0.14, "shift_with_the_hole_eV": {"r²SCAN": 0.66, "LAK": 0.76, "HSE06": 0.64}}, {"line": "Ga 2p of atom 45", "is": "a metal with a share of the trapped electrons", "neighbours": "O at 1.84, 1.92 and 1.99 Å; nearest metal In at 2.58 Å", "from_the_defect_Å": 4.33, "in_the_perfect_film": "O at 1.81, 1.90, 1.91 and 1.91 Å; nearest metal Ga at 2.73 Å", "moved_from_there_Å": 0.18, "s_electrons_gained_in_r²SCAN": 0.16, "initial-state_shift_in_r²SCAN_eV": -0.28, "of_which_the_change_from_the_perfect_film_eV": -0.57, "shift_with_the_hole_eV": {"r²SCAN": -0.83, "LAK": -0.87, "HSE06": -0.88}}, {"line": "In 3d of atom 8", "is": "a metal with a share of the trapped electrons", "neighbours": "O at 2.19, 2.21, 2.26, 2.29 and 2.44 Å; nearest metal Ga at 2.58 Å", "from_the_defect_Å": 2.74, "in_the_perfect_film": "O at 2.11, 2.15, 2.16, 2.17, 2.22 and 2.35 Å; nearest metal Ga at 3.12 Å", "moved_from_there_Å": 0.69, "s_electrons_gained_in_r²SCAN": 0.12, "initial-state_shift_in_r²SCAN_eV": 0.05, "of_which_the_change_from_the_perfect_film_eV": 0.31, "shift_with_the_hole_eV": {"r²SCAN": -0.44, "LAK": -0.46, "HSE06": -0.49}}], "other_atoms_within_4_Å": {"columns": "the atom (and its neighbours), its distance from the defect in Å, its initial-state shift in r²SCAN, and the change in that from the perfect film, in eV", "rows": ["O 152 (Ga3, was InGa2) 1.74 0.19 0.58", "Ga 46 (4 O) 2.44 -0.43 -0.17", "Ga 67 (4 O, was 5 O) 2.81 0.10 0.43", "O 97 (In2Ga) 2.94 0.08 0.56", "Ga 49 (4 O) 3.12 -0.02 0.33", "O 106 (InGa2) 3.13 -0.19 0.23", "O 84 (Ga2) 3.14 -0.94 -0.12", "O 155 (InGa2) 3.15 -0.06 0.16", "Ga 68 (5 O) 3.16 0.19 0.08", "O 136 (In2Ga2) 3.44 0.45 0.41", "O 148 (InGa2) 3.50 -0.78 0.05", "O 157 (Ga3) 3.55 0.09 -0.13", "Ga 31 (5 O) 3.60 -0.14 0.12", "Ga 29 (4 O) 3.63 -0.20 0.00", "O 123 (In3Ga) 3.84 -0.43 -0.17", "O 88 (InGa2) 3.90 0.02 -0.01", "O 105 (Ga3) 3.90 -0.20 -0.07", "O 86 (Ga3) 3.91 0.72 0.48"]}, "initial-state_shifts_in_r²SCAN_of_the_cell's_107_O_other_than_a_hydroxyl's": {"mean_change_from_the_perfect_film_of_the_12_within_4_Å_eV": 0.17, "greatest_eV": {"here": 1.03, "at_the_same_sites_in_the_perfect_film": 1.1}, "number_over_+0.8_eV": {"here": 3, "at_the_same_sites_in_the_perfect_film": 2}}, "rough_addition_to_the_shifts_beside_the_defect_if_it_were_alone,_with_no_background_or_free_carriers,_as_a_point_charge_in_the_film's_calculated_static_permittivity_eV": -0.2, "mean_seconds_for_one_hole_on_16_vCPUs,_with_the_last_two_starting_from_r²SCAN's_orbitals": {"the start in PBEsol": 245, "r²SCAN": 413, "LAK": 551, "HSE06": 2823}, "run_times": ["r²SCAN ground state, with core levels and field gradients, in VASP, 2 runs (180 to 181 atoms): 566 to 698 s each on 16 vCPUs (AMD EPYC, Intel Xeon).", "single points with a core hole in r²SCAN, then LAK, then HSE06, in VASP, 3 runs (181 atoms): 3,520 to 4,592 s each on 16 vCPUs (AMD EPYC).", "LAK ground state, with core levels and field gradients, in VASP (181 atoms): 982 s on 16 vCPUs (AMD EPYC).", "HSE06 ground state, with core levels and field gradients, in VASP (181 atoms): 3,604 s on 16 vCPUs (AMD EPYC)."]}